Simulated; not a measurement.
{"formula": "InN0.977Sb0.023", "space_group": "P6_3mc", "property": "random alloy", "of": {"alloy": "InN1-xSbx", "x": 0.023}, "method": {"name": "r²SCAN on a special quasirandom cell of 88 atoms, at 0 K and without the entropy of mixing; the gap is HSE06's without spin–orbit coupling, self-consistent on one k-point, plus what a dense mesh adds in the end members, and with degenerate band edges averaged", "program": "The DFT code, and icet 4.0 for the arrangement", "known_error": "In our tests on 14 alloys of tetrahedral semiconductors, the gap (with spin–orbit coupling, where that was calculated) was on average 0.2 eV narrower than the measured one (mostly at low temperature)."}, "notes": ["In our tests two codes' mixing energies differed by up to 1.3 meV per atom, which here would be 0.12 eV in the interaction parameter.", "The cell holds a single Sb atom, so it shows an isolated impurity and no clusters.", "The distances are means over each shared site's 4 nearest atoms.", "Our list of phases has no other structure of this formula, so none was compared."], "caution": "Some of these results are doubtful; see the notes after them.", "structure": {"cell": {"a": 3.569, "c": 5.761}, "sites": [["In", "2b", "1/3", "2/3", 0], [{"N": 0.977, "Sb": 0.023}, "2b", "1/3", "2/3", 0.3792]], "relaxed_in": "r²SCAN", "starting_structure": "one between the relaxed InN and InSb, both begun in the structure of InN, which is a measured one from the Crystallography Open Database"}, "values": {"band_gap_eV": 0.37, "band_gap_with_spin_orbit_eV": 0.37, "gap_type": null, "bowing_at_this_x_eV": null, "end_members_gaps_in_this_structure_eV": {"InN": 0.67, "InSb": 0.27}, "mixing_energy_meV_per_atom": 32.6, "interaction_parameter_eV_per_shared_site": 2.939, "formation_energy_eV_per_atom": -0.071, "density_g_per_cm3": 6.86, "volume_Å3_per_atom": 15.88, "volume_above_vegards_law_percent": -0.3, "mean_nearest_neighbour_distances_Å": {"In–N": 2.17, "In–Sb": 2.64}}, "ground_state": {"method": "r²SCAN", "program": "dft", "energy_above_hull_meV_per_atom": 33}, "notes_on_the_results": {"notes": ["The valence top has only 46% of its weight at Γ, unlike an end member's, so the gap counts as neither direct nor indirect. It may be narrower in a larger cell.", "The bowing has no value, since a band edge is unlike the end members'. Taken as they stand, the gaps would give 13.14 eV.", "The structure is the supercell's average, in InN's symmetry, and the atoms lie up to 0.52 Å from its sites. A learned potential took the relaxation's first steps, and DFT finished it.", "The formation energy is relative to tetragonal In, N₂ molecules and rhombohedral Sb."]}, "run_times": {"this_property": ["r²SCAN single point, 8 runs (4 atoms): from 3 s (600 k-points, light settings) to 13 s (176 k-points) on 4 vCPUs (AMD EPYC), summing to 59 s.", "r²SCAN relaxation, 3 runs (4 atoms): from 7 s (847 k-points, 5 steps) to 12 s (320 k-points, 3 steps) on 4 vCPUs (AMD EPYC), summing to 30 s.", "r²SCAN relaxation, 3 runs: from 8 s (4 atoms, 4,332 k-points, 3 steps) to 54 s (88 atoms, 2×2×2 k-mesh, 5 steps) on 16 vCPUs (AMD EPYC), summing to 74 s.", "r²SCAN single point with band energies, 7 runs (4 atoms): from 3 s (847 k-points, bands at 3 k-points) to 16 s (405 k-points, bands at 138 k-points) on 4 vCPUs (AMD EPYC), summing to 50 s.", "r²SCAN single point with band energies (88 atoms, 1 k-point, bands at 1 k-point): 15 s on 16 vCPUs (AMD EPYC).", "The learned potential PET-MAD, first guess at the structure, which DFT may not use (4 atoms): 17 s on 4 vCPUs (AMD EPYC).", "The learned potential PET-MAD, relaxations of the shaken end members, with the choice of their supercell (88 atoms): 49 s on 4 vCPUs (AMD EPYC).", "HSE06 single point with band energies, 4 runs (4 atoms, bands at 1 k-point): from 10 s (22 k-points) to 23 s (144 k-points) on 16 vCPUs (AMD EPYC), summing to 66 s.", "icet and the learned potential PET-MAD, search for a special quasirandom structure, and its relaxation to start DFT from (88 atoms): 44 s on 4 vCPUs (AMD EPYC).", "r²SCAN+SOC single point with band energies, 2 runs (4 atoms, 22 k-points, bands at 1 k-point): 7 to 11 s each on 4 vCPUs (AMD EPYC).", "HSE06 single point with unfolded bands (88 atoms, 1 k-point, bands at 1 k-point): 10 min on 16 vCPUs (AMD EPYC).", "Together these used 3.7 vCPU-hours.", "Its runs, timed or not, include those on its pure end members."]}}